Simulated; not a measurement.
{"formula": "TiPd3Al2", "space_group": "P4/mmm", "property": "plasma frequency and Fermi velocity", "method": {"name": "r²SCAN", "program": "The DFT code and BoltzTraP2 26.3.1", "known_error": "In our tests on 28 metals, its plasma frequencies missed the measured ones by 13% in the median and were mostly too high, most of all in the magnets Fe and FeSn, at 1.7 and 2.6 times the measured."}, "notes": ["BoltzTraP2 interpolated the bands from 8064 irreducible k-points. The sums over the Fermi surface are at 300 K, without spin–orbit coupling. The plasma frequency is Drude's, unscreened. All electrons are taken to have one mean free path λ, which isn't calculated. Correlations that make electrons heavier are left out.", "These are the figures of the magnetic order that is given, and can change much with that order.", "The remaining notes are on the crystal's structure and ground state.", "r²SCAN can give a metal moments that are too large, or that the real one lacks, and can choose the wrong order."], "caution": "The crystal's structure or ground state is in some doubt; see the notes after the results.", "values": {"plasma_frequency_eV": 5.2, "rms_fermi_velocity_1e5_m_per_s": 5.17, "resistivity_times_mean_free_path_1e-16_ohm_m2": 10.4, "lowest_plasma_frequency_eV": 3.75, "highest_plasma_frequency_eV": 5.78, "resistivity_times_mean_free_path_along_best_axis_1e-16_ohm_m2": 8.22, "resistivity_times_mean_free_path_along_worst_axis_1e-16_ohm_m2": 22.9}, "structure": {"cell": {"a": 2.978, "c": 9.934}, "sites": [["Ti", "1a", 0, 0, 0], ["Pd", "1d", 0.5, 0.5, 0.5], ["Pd", "2h", 0.5, 0.5, 0.1886], ["Al", "2g", 0, 0, 0.3399]], "relaxed_in": "r²SCAN", "starting_structure": "a calculated one from the Alexandria database"}, "ground_state": {"method": "r²SCAN", "program": "dft", "energy_above_hull_meV_per_atom": 31, "magnetic_order": "antiferromagnetic", "kind_of_order_is_decided_in_this_method": false}, "notes_on_the_results": {"notes": ["The plasma frequency is 5.78 eV in the ab plane and 3.75 along c, with a root mean square of 5.20. On their own k-mesh, these sums have 0.57 states per eV and atom at the Fermi level.", "The resistivity times λ is 8.22 × 10⁻¹⁶ Ω m² in the ab plane and 22.9 along c, with a harmonic mean of 10.4.", "The remaining notes are on the crystal's structure and ground state.", "The magnetic order is undecided, since the lowest states are too close to rank with confidence."]}, "run_times": {"this_property": ["r²SCAN single point with band energies, 64 runs (24 atoms, 288 k-points, spin-polarised): from 43 s (bands at 90 k-points) to 2.4 min (bands at 269 k-points) on 16 vCPUs (AMD EPYC), summing to 87 min.", "BoltzTraP2, band interpolation and Boltzmann transport, 6 runs (24 atoms, 36 bands): from 8 s (42 irreducible k-points) to 95 s (3,072 irreducible k-points) on 4 vCPUs, summing to 2.7 min.", "BoltzTraP2, band interpolation and Boltzmann transport (24 atoms, 36 bands, 8,064 irreducible k-points): 6.3 min on 32 vCPUs (AMD EPYC).", "Together these used 27 vCPU-hours."]}}